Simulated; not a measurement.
{"formula": "Ba2Mg12Al5", "space_group": "R-3m", "property": "plasma frequency and Fermi velocity", "method": {"name": "r²SCAN", "program": "The DFT code and BoltzTraP2 26.3.1", "known_error": "In our tests on 28 metals, its plasma frequencies missed the measured ones by 13% in the median and were mostly too high, most of all in the magnets Fe and FeSn, at 1.7 and 2.6 times the measured."}, "notes": ["BoltzTraP2 interpolated the bands from 1030 irreducible k-points. The sums over the Fermi surface are at 300 K, without spin–orbit coupling. The plasma frequency is Drude's, unscreened. All electrons are taken to have one mean free path λ, which isn't calculated. Correlations that make electrons heavier are left out."], "structure": {"cell": {"a": 10.287, "c": 14.918}, "sites": [["Ba", "6c", 0, 0, 0.327], ["Mg", "18f", 0.2904, 0, 0], ["Mg", "18h", 0.1634, 0.8366, 0.1788], ["Al", "6c", 0, 0, 0.0911], ["Al", "9d", 0.5, 0, 0.5]], "relaxed_in": "r²SCAN", "starting_structure": "a calculated one from the Alexandria database"}, "values": {"plasma_frequency_eV": 3.35, "rms_fermi_velocity_1e5_m_per_s": 5.86, "resistivity_times_mean_free_path_1e-16_ohm_m2": 27.4, "lowest_plasma_frequency_eV": 3.26, "highest_plasma_frequency_eV": 3.4, "resistivity_times_mean_free_path_along_best_axis_1e-16_ohm_m2": 27.2, "resistivity_times_mean_free_path_along_worst_axis_1e-16_ohm_m2": 27.7}, "ground_state": {"method": "r²SCAN", "program": "dft", "energy_above_hull_meV_per_atom": 35, "magnetic_order": "none"}, "notes_on_the_results": {"notes": ["The plasma frequency is 3.40 eV in the ab plane and 3.26 along c, with a root mean square of 3.35. On their own k-mesh, these sums have 0.30 states per eV and atom at the Fermi level.", "The resistivity times λ is 27.2 × 10⁻¹⁶ Ω m² in the ab plane and 27.7 along c, with a harmonic mean of 27.4."]}, "run_times": {"this_property": ["r²SCAN single point with band energies, 9 runs (19 atoms, 108 k-points): from 9 s (bands at 26 k-points) to 55 s (bands at 1,030 k-points) on 16 vCPUs (AMD EPYC), summing to 3.8 min.", "BoltzTraP2, band interpolation and Boltzmann transport, 5 runs (19 atoms): from 2 s (8 bands, 58 irreducible k-points) to 9 s (9 bands, 1,030 irreducible k-points) on 4 vCPUs (AMD EPYC), summing to 22 s.", "Together these used 63 vCPU-minutes."]}}